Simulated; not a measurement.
{"series": "Binding of SO₄²⁻, to give Ru(III) with n × sulfate, at a net charge of +3 − 2n", "what_changes": "the number of ligands, n", "about": "These values are gathered from the members' own records, and the series may have further members that aren't given here. A pair of members is compared in the methods that have both. The methods disagree on it if two put it in opposite orders, each by more than any stated margin, and it's otherwise too close to tell if one is within that margin. Signs are counted likewise. A percentage is null where the mean size is within the margin. Agreement between methods doesn't show that they're right.", "quantities": [{"quantity": "log₁₀ K of binding, with 12 outer waters", "methods_and_checks": ["Single points in def2-TZVPD and SMD water, with any CCSD(T) in a local approximation (DLPNO) and near its basis limit, on B3LYP-D4's structures and vibrations of the lowest forms that a learned potential proposed, at 25 °C. Any CCSD(T) has ωB97M-V's outer waters. All methods share their arrangements, which scatter by about 6 kJ/mol a solute, so small differences between members may be chance. Against 553 binding constants that were measured, or follow from measured constants, ωB97M-V's values with 12 outer waters were 2.5 powers of ten off on average (50% of their mean size), with a mean error of +1.8. The other methods' average misses were: PBE0-D3(BJ) 3.3, r²SCAN-D4 2.9, CCSD(T) 2.5 (on 131). Between like-charged cases that differ only in the ion or the ligand, the 2741 changes were off by 67% of their measured mean size, and 92% of the 1754 of a power of ten or more had the right sign. Within one oxidation state, the 2708 changes were off by 67% of their measured mean size, and 92% of the 1736 of a power of ten or more had the right sign. The check of ωB97M-V, whose marks were 2 powers of ten, 50% and 85%, was missed."], "members": [{"member": "n = 1", "note": "[Ru(H₂O)₆]³⁺ + SO₄²⁻ ⇌ [Ru(SO₄)(H₂O)₅]⁺ + H₂O. Its record lists a doubt.", "ωB97M-V": 4.1, "PBE0-D3(BJ)": 5.9, "r²SCAN-D4": 5.2}, {"member": "n = 2", "note": "[Ru(SO₄)(H₂O)₅]⁺ + SO₄²⁻ ⇌ [Ru(SO₄)₂(H₂O)₄]⁻ + H₂O. Its record lists a doubt.", "ωB97M-V": 4.1, "PBE0-D3(BJ)": 4.4, "r²SCAN-D4": 4.8}], "agreement": {"margin": 0.5, "all methods": {"on_each_member's_sign": {"agree": 2, "disagree": 0}, "on_each_pair's_order": {"agree": 0, "disagree": 0, "too_close_to_tell": 1}}, "PBE0-D3(BJ) against ωB97M-V": {"on_each_member's_sign": {"agree": 2, "disagree": 0}, "on_each_pair's_order": {"agree": 0, "disagree": 0, "too_close_to_tell": 1}, "mean_difference": 1.05, "mean_absolute_difference_as_percent_of_the_mean_size": 25.6, "mean_absolute_difference_in_changes_between_members_as_percent_of_their_mean_size": null}, "r²SCAN-D4 against ωB97M-V": {"on_each_member's_sign": {"agree": 2, "disagree": 0}, "on_each_pair's_order": {"agree": 0, "disagree": 0, "too_close_to_tell": 1}, "mean_difference": 0.9, "mean_absolute_difference_as_percent_of_the_mean_size": 22.0, "mean_absolute_difference_in_changes_between_members_as_percent_of_their_mean_size": null}}}, {"quantity": "log₁₀ K of binding, with no outer waters", "methods_and_checks": ["Single points in def2-TZVPD and SMD water, with any CCSD(T) in a local approximation (DLPNO) and near its basis limit, on B3LYP-D4's structures and vibrations of the lowest forms that a learned potential proposed, at 25 °C. Each species' form was chosen by ωB97M-V, allowing for outer waters, and so needn't be its lowest without them, or in another method. Against 553 binding constants that were measured, or follow from measured constants, ωB97M-V's values with no outer waters were 9.3 powers of ten off on average (185% of their mean size), with a mean error of +9.3. The other methods' average misses were: PBE0-D3(BJ) 10.0, r²SCAN-D4 10.1, LC-ωPBE-D3(BJ) 10.4, CCSD(T) 9.1 (on 188). Between like-charged cases that differ only in the ion or the ligand, the 2741 changes were off by 121% of their measured mean size, and 93% of the 1754 of a power of ten or more had the right sign. Within one oxidation state, the 2708 changes were off by 120% of their measured mean size, and 93% of the 1736 of a power of ten or more had the right sign. The check of ωB97M-V, whose marks were 2 powers of ten, 50% and 85%, was missed."], "members": [{"member": "n = 1", "note": "[Ru(H₂O)₆]³⁺ + SO₄²⁻ ⇌ [Ru(SO₄)(H₂O)₅]⁺ + H₂O. Its record lists a doubt.", "ωB97M-V": 20.3, "PBE0-D3(BJ)": 22.0, "r²SCAN-D4": 23.5, "LC-ωPBE-D3(BJ)": 20.0}, {"member": "n = 2", "note": "[Ru(SO₄)(H₂O)₅]⁺ + SO₄²⁻ ⇌ [Ru(SO₄)₂(H₂O)₄]⁻ + H₂O. Its record lists a doubt.", "ωB97M-V": 14.3, "PBE0-D3(BJ)": 15.5, "r²SCAN-D4": 16.7, "LC-ωPBE-D3(BJ)": 14.1}], "agreement": {"margin": 0.5, "all methods": {"on_each_member's_sign": {"agree": 2, "disagree": 0}, "on_each_pair's_order": {"agree": 1, "disagree": 0}}, "PBE0-D3(BJ) against ωB97M-V": {"on_each_member's_sign": {"agree": 2, "disagree": 0}, "on_each_pair's_order": {"agree": 1, "disagree": 0}, "mean_difference": 1.45, "mean_absolute_difference_as_percent_of_the_mean_size": 8.4, "mean_absolute_difference_in_changes_between_members_as_percent_of_their_mean_size": 8.3}, "r²SCAN-D4 against ωB97M-V": {"on_each_member's_sign": {"agree": 2, "disagree": 0}, "on_each_pair's_order": {"agree": 1, "disagree": 0}, "mean_difference": 2.8, "mean_absolute_difference_as_percent_of_the_mean_size": 16.2, "mean_absolute_difference_in_changes_between_members_as_percent_of_their_mean_size": 13.3}, "LC-ωPBE-D3(BJ) against ωB97M-V": {"on_each_member's_sign": {"agree": 2, "disagree": 0}, "on_each_pair's_order": {"agree": 1, "disagree": 0}, "mean_difference": -0.25, "mean_absolute_difference_as_percent_of_the_mean_size": 1.4, "mean_absolute_difference_in_changes_between_members_as_percent_of_their_mean_size": 1.7}}}, {"quantity": "the product's shortest bond from the centre to that ligand, in Å", "methods_and_checks": ["B3LYP-D4 in C-PCM water, with no outer waters. Each species' form was chosen by ωB97M-V, allowing for outer waters, and so needn't be its lowest without them, or in another method."], "members": [{"member": "n = 1", "note": "In [Ru(SO₄)(H₂O)₅]⁺.", "B3LYP-D4": 1.984}, {"member": "n = 2", "note": "In [Ru(SO₄)₂(H₂O)₄]⁻.", "B3LYP-D4": 2.008}]}]}